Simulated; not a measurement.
{"formula": "CaAgScSe3", "space_group": "P2_1/m", "property": "band gap", "method": {"name": "HSE06, without phonons or spin–orbit coupling, but for the values that name the coupling", "program": "dft", "known_error": "In our tests on 80 compounds of Cu or Ag, HSE06 missed the measured gap by 0.35 eV on average, and was usually too narrow."}, "notes": ["HSE06's band edges were sought on its k-mesh, at points where the ground state's bands lie at or near their edges, and where its own levels pointed to a narrower gap. So a place that symmetry doesn't fix is usually taken from those bands, and is only rough.", "Coordinates of k are in the reciprocal axes of the conventional cell."], "structure": {"cell": {"a": 7.721, "b": 3.967, "c": 9.338, "beta": 105.1}, "sites": [["Ag", "2e", 0.0975, 0.25, 0.0887], ["Ca", "2e", 0.2277, 0.25, 0.7718], ["Sc", "2e", 0.6819, 0.25, 0.6636], ["Se", "2e", 0.0803, 0.25, 0.3604], ["Se", "2e", 0.5696, 0.25, 0.3603], ["Se", "2e", 0.7033, 0.25, 0.9683]], "relaxed_in": "r²SCAN", "starting_structure": "a calculated one from the Open Quantum Materials Database"}, "values": {"band_gap_eV": 1.31, "gap_type": "indirect", "valence_top_at": "Γ", "conduction_bottom_at": "zone-boundary point k = (0, 0, 0.5)", "least_direct_gap_eV": 1.44, "least_direct_gap_at": "near k = (0.01, 0, 0.26)", "band_gap_with_spin_orbit_eV": 1.28}, "ground_state": {"method": "r²SCAN", "program": "dft", "energy_above_hull_meV_per_atom": 50, "band_gap_eV": 0.8, "magnetic_order": "none"}, "notes_on_the_results": {"notes": ["The gap with spin–orbit coupling is HSE06's, less the 0.03 eV that the coupling takes from the gap in r²SCAN on this structure."]}, "run_times": {"this_property": ["HSE06 single point with band energies (12 atoms, 70 k-points, bands at 3 k-points): 50 s on 16 vCPUs (AMD EPYC).", "r²SCAN+SOC single point with band energies (12 atoms, 60 k-points, with a search for the band edges over many further k-points): 22 s on 16 vCPUs (AMD EPYC).", "Together these used 19 vCPU-minutes.", "Of these, the runs added for a study of the band edges with spin–orbit coupling (methods run: r²SCAN+SOC) used 5.9 vCPU-minutes.", "A calculation may also rest on runs that weren't added for it."]}}